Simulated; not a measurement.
{"formula": "URh6Si4", "space_group": "P-6m2", "property": "magnetic ground state among collinear orders", "method": {"name": "r²SCAN", "program": "dft", "known_error": "On compounds of Ce, Yb and the actinides in our tests, it told rightly whether a magnet has a net moment or is an antiferromagnet in 29 of 41, and gave moments to 30 of 43 that have no magnetic order. Its competing phases and elements may have used any of our builds. Put on one zero, their energies agreed within 0.13 meV per atom in nine of ten, but about one magnetic run in fifty ended in another state."}, "notes": ["The moments are spins alone, and a site's is that within a sphere whose radius is about 0.4 of its atom's shortest bond.", "A label such as Rh2 counts that element's sites, in the structure's order.", "The values with spin–orbit coupling rest on a further run, with no atom moved and the spins started along c. All the others leave it out. A small change in an actinide's spin doesn't show that the coupling matters little.", "The polarisation is averaged over about 0.1 eV.", "A partly filled 5f shell has several states in r²SCAN, and a calculation can end in one that is up to 0.1 eV per atom above the lowest, with another gap and another ranking of the magnetic orders. In our tests, r²SCAN's volumes for metals with moments on uranium ran from 4% too small to 7% too large.", "The moments on uranium are the spins alone, without the orbital moment, which opposes the spin and is usually as large or larger. The real moments on uranium, and their order, may be quite different, and in many such metals they vanish.", "DFT can miss strong correlation in the 5f bands of uranium, so the real states at the Fermi level may be quite different.", "r²SCAN can give a metal moments that are too large, or that the real one lacks, and can choose the wrong order."], "caution": "Some of these results are doubtful; see the notes after them.", "values": {"magnetic_order": "ferromagnetic", "kind_of_order_is_decided_in_this_method": true, "net_moment_μB_per_formula_unit": 2.14, "magnetisation_T": 0.16, "site_moments_μB": {"U": 2.03, "Rh2": -0.05}, "spin_polarisation_at_fermi_level_percent": 8, "with_spin_orbit": {"sizes_of_spin_moments_μB": {"U": 1.88}, "net_spin_moment_μB_per_formula_unit": 1.98}, "without_it_on_the_same_k_points": {"sizes_of_spin_moments_μB": {"U": 2.02}, "net_spin_moment_μB_per_formula_unit": 2.1}, "list_of_orders": [{"order": "parallel spins", "energy_meV_per_magnetic_atom": 0}, {"order": "spins opposed in none of the U–U pairs at 3.75 Å and 2/3 at 6.99 Å", "energy_meV_per_magnetic_atom": 5.0}, {"order": "spins opposed in half of the U–U pairs at 3.75 Å and none at 6.99 Å", "energy_meV_per_magnetic_atom": 5.4}, {"order": "spins opposed in all of the U–U pairs at 3.75 Å and none at 6.99 Å", "energy_meV_per_magnetic_atom": 16.0}]}, "structure": {"cell": {"a": 6.995, "c": 3.754}, "sites": [["U", "1a", 0, 0, 0], ["Rh", "3j", 0.5326, 0.4674, 0], ["Rh", "3k", 0.1973, 0.8027, 0.5], ["Si", "1c", "1/3", "2/3", 0], ["Si", "3k", 0.7982, 0.2018, 0.5]], "relaxed_in": "r²SCAN", "starting_structure": "a calculated one from the Alexandria database"}, "ground_state": {"method": "r²SCAN", "program": "dft", "energy_above_hull_meV_per_atom": 0}, "notes_on_the_results": {"notes": ["By their coarse meshes of k-points, the list's energies can be several meV off.", "This is the lowest state found from six collinear starts. The list's distances and energies, per U, are from rougher runs with fewer k-points, on the structure relaxed from parallel spins. With the full k-points, and relaxed only where that promised a gain, the best other state of short period lies 4.9 meV per U higher. An order that turns over less often, as with two layers up and two down, or unevenly, as with one spin in four, lies closer to parallel spins, at +4.4 meV per U with the full k-points, but isn't counted as the best other state. The list leaves out further states, from +16.5 up."]}}